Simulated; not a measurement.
{"material": "amorphous SiO₂/largely crystalline HfO₂ with an oxide layer of 50% Dy and 50% Sr", "family": "dipole layers between amorphous silica and largely crystalline hafnia", "design": {"dopant": "Dy", "codopant": "Sr", "share": 50}, "added_cations_1e14_per_cm2": {"Dy": 3.63, "Sr": 3.63}, "method": "Learned potentials made this structure. NEP89 quenched the two films, and PET-MAD relaxed them, and then, with every mass set to 25 u, melted the middle of the stack at 5000 K, held it at 3200 K for 4.5 ps, cooled it to 1400 K in 9 ps and then to 100 K, and relaxed it. r²SCAN in our DFT code at 500 eV (PAW, Γ point, dipole correction) then relaxed it for up to 12 steps, towards 0.12 eV/Å. Atoms tagged 0 stayed where the potentials put them, and those tagged 2 moved as one body. The undoped stacks' and crystalline oxides' values were calculated beforehand in our DFT code, with the same PAW files. A threshold shift is the vacuum step of a blank, which is the same stack with a layer of HfO₂, less this stack's. The learned potential is poor for open 4f shells, so it melted Y in place of Dy, and only the DFT relaxation tells the two apart. There Dy is trivalent, with its 4f electrons held in the core, so their levels are left out of the gap.", "check_against_measurements": "This method missed its check: for six elements, differences between mean shifts were 0.32 V off, where 0.25 was allowed and predicting no change gives 0.44. That supports a large change's direction, and not its size. The other quantities are unchecked. Measured with Dy alone, in other stacks: about −0.25 V from a 1 nm cap, of which an unknown share reached the interface (Van Elshocht et al., Journal of Vacuum Science and Technology B 27, 209, 2009). Measured with Sr alone, in other stacks: the most negative of five caps of unknown dose (Kirsch et al., Applied Physics Letters, 2008), whose shifts were 0.25 to 0.6 V in size (Sivasubramani et al., VLSI Symposium 2007).", "limits": "There is no silicon channel, gate metal or fixed charge, and the layer was put at the interface by hand. The potentials have no explicit long-range electrostatics. PET-MAD's energies favour large dipoles more than r²SCAN's do, so it probably exaggerates differences between layers. The slab's free faces can set its gap. The melt's height is fixed by an assumed volume for each oxide, which the added thickness mostly repeats.", "note": "This is one small glass. Its step scatters from glass to glass by 0.6 to 1.2 V, depending on the layer, so only the mean of many is a prediction. A state's shares are as our DFT code divides it among the atoms, and another division would give other shares.", "caution": "Some of these results are doubtful; see the notes after them.", "zero_of_the_shifts": "The blank only adds HfO₂ to HfO₂, which should shift nothing, yet its vacuum step lies 0.26 ± 0.05 V from that of the stack with no layer, for an unknown cause. So the zero of these shifts is unsure by about that much, and those from the blank were mostly more negative than the measured ones.", "threshold_shift_of_all_cells_V": {"mean": -0.905, "standard_error": 0.085, "cells": 127, "mean_from_the_stack_with_no_layer": -0.65}, "r2SCAN": {"vacuum_step_hafnia_less_silica_eV": -0.508, "slab_gap_eV": 3.746, "highest_filled_state_shares": {"O": 0.95, "Si": 0.02, "Hf": 0.0, "Sr": 0.0, "Dy": 0.02}, "lowest_empty_state_shares": {"O": 0.44, "Si": 0.0, "Hf": 0.56, "Sr": 0.0, "Dy": 0.0}, "threshold_shift_V": 0.054, "largest_force_left_eV_per_angstrom": 0.384, "dopants": {"Dy": {"effective_coordination_number": 4.96, "oxygen_bond_angstrom": 2.235, "share_of_its_oxygens_on_Si": 0.67, "share_of_its_oxygens_on_Hf": 0.39}, "Sr": {"effective_coordination_number": 5.41, "oxygen_bond_angstrom": 2.541, "share_of_its_oxygens_on_Si": 0.71, "share_of_its_oxygens_on_Hf": 0.38}}, "Si_O_Si_bridges": 41, "oxygens_on_one_Si": 15, "O_O_bonds": 0}, "structure_from_the_learned_potentials": {"cell_angstrom": [10.5, 10.5, 29.0], "elements": "O O Si Si Si O O O Si O O Si O O Si O Si O Si Si O O O O O Si O Si O O O O Si O Si Si O O Si O O O O Si O O O O O O Si O O Si O O O O O O Si O Si O Si Si O O O Si Si O O O O O O O Hf O O Hf O Hf O Hf Hf O Hf O Hf Hf O O Hf O O O Hf O O O O O O Hf O O Hf O O Hf O O Hf O Hf O Hf O Hf Hf Hf O Hf O Hf O O O Hf O O O O O O O O O Hf O O Hf O Sr O Dy O O Sr O Dy Sr O Dy Sr O O O Dy O", "tags": "111000111001100110111010000111100000001000100111101011110011111010111000221111211121221112211211222122211221112111112111122122111212121122111112111111111111111111", "positions_angstrom": [[3.581, 7.2, 10.336], [9.458, 0.599, 10.586], [2.046, 7.802, 10.201], [5.177, 0.056, 6.765], [10.236, 8.836, 7.15], [8.065, 0.122, 8.464], [6.091, 1.337, 13.463], [2.265, 9.28, 9.506], [5.634, 10.388, 12.721], [1.141, 4.42, 7.544], [4.697, 5.555, 5.584], [4.801, 6.348, 10.963], [5.971, 0.223, 11.072], [2.021, 5.082, 5.179], [1.091, 3.98, 5.978], [1.185, 7.952, 11.537], [4.814, 5.562, 13.962], [6.965, 6.523, 6.727], [9.02, 9.944, 9.592], [6.022, 4.027, 9.397], [1.264, 6.698, 9.19], [5.476, 10.496, 8.328], [8.218, 6.721, 9.161], [4.266, 1.364, 6.366], [8.49, 2.088, 6.735], [3.159, 6.142, 5.71], [2.283, 10.496, 5.394], [5.228, 0.844, 9.709], [3.766, 1.986, 14.687], [1.224, 1.268, 10.318], [7.519, 4.106, 9.944], [9.384, 10.019, 6.355], [2.674, 8.983, 5.908], [4.204, 9.258, 6.485], [2.622, 1.268, 6.378], [8.585, 3.684, 6.391], [8.774, 4.814, 7.572], [2.877, 6.382, 7.297], [2.236, 0.391, 9.447], [6.706, 0.15, 6.158], [2.934, 7.616, 5.026], [1.292, 8.655, 6.739], [4.142, 9.972, 12.975], [8.154, 0.487, 6.886], [1.854, 2.555, 5.799], [8.187, 8.901, 10.504], [2.47, 4.487, 9.579], [10.241, 2.988, 11.467], [5.036, 4.868, 10.366], [9.471, 7.399, 6.958], [4.837, 2.523, 13.638], [7.084, 4.106, 5.8], [6.215, 7.168, 10.864], [0.006, 1.38, 11.746], [5.743, 2.378, 9.467], [4.429, 6.061, 12.499], [10.009, 3.853, 5.545], [5.543, 4.683, 7.948], [3.438, 5.64, 14.855], [8.788, 6.671, 11.75], [7.814, 7.329, 10.646], [5.873, 6.675, 14.498], [1.922, 5.154, 14.28], [2.164, 1.002, 7.938], [6.783, 8.038, 14.532], [2.068, 5.464, 8.36], [4.389, 2.678, 12.117], [3.66, 0.945, 10.036], [6.624, 9.19, 13.369], [8.352, 6.4, 7.59], [6.032, 5.204, 6.474], [10.206, 9.215, 8.731], [9.377, 3.347, 22.329], [1.871, 10.207, 21.711], [9.636, 1.608, 20.291], [1.144, 0.959, 15.916], [2.232, 3.122, 18.029], [2.387, 5.148, 19.956], [3.313, 8.608, 22.159], [7.885, 0.543, 16.754], [7.684, 4.398, 20.47], [0.902, 9.492, 16.839], [9.955, 8.691, 23.974], [5.778, 3.671, 20.794], [1.902, 1.612, 23.636], [3.082, 1.571, 21.973], [6.438, 10.048, 17.707], [5.058, 5.705, 20.995], [8.55, 4.712, 18.63], [4.131, 3.389, 22.125], [8.688, 1.428, 22.125], [0.569, 0.048, 19.981], [7.165, 0.574, 19.355], [6.812, 4.763, 22.87], [5.887, 0.043, 21.081], [2.014, 1.802, 20.183], [9.768, 7.041, 22.088], [7.214, 7.754, 23.901], [5.939, 6.627, 22.949], [0.076, 8.656, 19.804], [9.882, 10.182, 21.834], [1.506, 3.563, 21.836], [1.982, 8.659, 23.789], [6.778, 2.032, 21.56], [4.617, 0.417, 17.521], [0.628, 6.934, 23.549], [1.725, 6.823, 21.85], [4.53, 1.386, 20.397], [6.0, 7.336, 19.727], [4.786, 3.436, 18.993], [1.894, 5.038, 23.859], [3.66, 1.755, 18.665], [1.393, 4.308, 15.584], [10.312, 0.432, 18.045], [8.621, 1.581, 18.387], [5.227, 9.338, 19.426], [8.721, 5.251, 22.09], [7.556, 3.171, 18.016], [1.081, 3.65, 19.793], [7.158, 6.141, 18.483], [1.157, 7.045, 19.824], [3.025, 5.184, 22.15], [0.513, 3.396, 23.53], [2.813, 9.187, 16.251], [8.384, 8.55, 22.496], [9.897, 1.43, 23.817], [3.487, 8.781, 18.194], [10.219, 5.309, 19.97], [7.428, 8.514, 18.601], [7.381, 10.344, 22.493], [0.75, 2.756, 16.581], [9.918, 5.221, 23.87], [2.178, 10.315, 18.618], [5.398, 8.399, 21.712], [7.447, 7.028, 21.382], [2.936, 8.178, 20.224], [3.943, 6.774, 23.211], [4.309, 0.032, 22.397], [10.173, 3.251, 18.294], [9.072, 5.63, 16.878], [8.17, 7.423, 17.02], [9.814, 8.353, 17.046], [1.868, 7.458, 17.993], [0.689, 10.28, 23.423], [9.517, 2.695, 15.629], [9.209, 4.898, 14.69], [6.583, 8.63, 16.059], [2.558, 0.183, 14.283], [0.333, 9.42, 14.74], [8.318, 7.477, 14.663], [3.549, 5.207, 17.565], [9.259, 1.053, 12.907], [9.355, 0.664, 14.95], [7.634, 2.176, 11.456], [1.309, 1.148, 12.745], [10.296, 7.904, 13.178], [9.873, 4.91, 10.161], [2.067, 4.342, 12.936], [4.702, 7.154, 18.194], [5.471, 4.046, 14.091], [2.46, 3.046, 11.287], [0.744, 6.272, 14.128]]}, "structure_after_r2SCAN": {"cell_angstrom": [10.5, 10.5, 29.0], "elements": "O O Si Si Si O O O Si O O Si O O Si O Si O Si Si O O O O O Si O Si O O O O Si O Si Si O O Si O O O O Si O O O O O O Si O O Si O O O O O O Si O Si O Si Si O O O Si Si O O O O O O O Hf O O Hf O Hf O Hf Hf O Hf O Hf Hf O O Hf O O O Hf O O O O O O Hf O O Hf O O Hf O O Hf O Hf O Hf O Hf Hf Hf O Hf O Hf O O O Hf O O O O O O O O O Hf O O Hf O Sr O Dy O O Sr O Dy Sr O Dy Sr O O O Dy O", "tags": "111000111001100110111010000111100000001000100111101011110011111010111000221111211121221112211211222122211221112111112111122122111212121122111112111111111111111111", "positions_angstrom": [[3.592, 7.247, 10.23], [9.471, 0.756, 10.437], [2.068, 7.849, 10.111], [5.177, 0.056, 6.765], [10.236, 8.836, 7.15], [8.065, 0.122, 8.464], [6.153, 1.488, 13.38], [2.33, 9.297, 9.384], [5.67, 10.557, 12.606], [1.141, 4.42, 7.544], [4.697, 5.555, 5.584], [4.843, 6.465, 10.873], [6.067, 0.346, 10.991], [2.021, 5.082, 5.179], [1.091, 3.98, 5.978], [1.201, 8.121, 11.418], [4.826, 5.752, 13.874], [6.965, 6.523, 6.727], [9.054, 9.999, 9.582], [6.038, 4.077, 9.4], [1.262, 6.701, 9.178], [5.476, 10.496, 8.328], [8.249, 6.764, 9.15], [4.266, 1.364, 6.366], [8.49, 2.088, 6.735], [3.159, 6.142, 5.71], [2.283, 10.496, 5.394], [5.262, 0.916, 9.662], [3.856, 2.199, 14.624], [1.259, 1.218, 10.33], [7.535, 4.152, 9.944], [9.384, 10.019, 6.355], [2.674, 8.983, 5.908], [4.204, 9.258, 6.485], [2.622, 1.268, 6.378], [8.585, 3.684, 6.391], [8.774, 4.814, 7.572], [2.877, 6.382, 7.297], [2.288, 0.4, 9.433], [6.706, 0.15, 6.158], [2.934, 7.616, 5.026], [1.292, 8.655, 6.739], [4.17, 10.166, 12.788], [8.154, 0.487, 6.886], [1.854, 2.555, 5.799], [8.322, 8.944, 10.574], [2.526, 4.487, 9.537], [10.134, 2.992, 11.474], [5.076, 4.963, 10.353], [9.471, 7.399, 6.958], [4.926, 2.708, 13.573], [7.084, 4.106, 5.8], [6.232, 7.314, 10.731], [0.083, 1.413, 11.68], [5.752, 2.441, 9.396], [4.509, 6.302, 12.425], [10.009, 3.853, 5.545], [5.543, 4.683, 7.948], [3.389, 5.801, 14.675], [8.757, 6.672, 11.745], [7.846, 7.386, 10.627], [5.819, 6.886, 14.509], [1.874, 5.413, 14.009], [2.164, 1.002, 7.938], [6.729, 8.25, 14.415], [2.068, 5.464, 8.36], [4.482, 2.841, 12.05], [3.697, 0.99, 10.019], [6.611, 9.323, 13.2], [8.352, 6.4, 7.59], [6.032, 5.204, 6.474], [10.206, 9.215, 8.731], [9.404, 3.843, 22.019], [1.898, 10.704, 21.4], [9.623, 2.121, 19.982], [1.23, 1.205, 15.694], [2.282, 3.585, 17.712], [2.406, 5.676, 19.604], [3.341, 9.104, 21.849], [7.83, 1.05, 16.478], [7.715, 4.884, 20.154], [1.03, 9.808, 16.686], [9.982, 9.187, 23.664], [5.821, 4.171, 20.526], [1.929, 2.109, 23.325], [3.11, 2.067, 21.662], [6.484, 10.521, 17.452], [5.09, 6.198, 20.708], [8.617, 5.258, 18.359], [4.158, 3.886, 21.815], [8.715, 1.924, 21.814], [0.572, 0.594, 19.675], [7.17, 1.134, 19.043], [6.839, 5.26, 22.56], [5.918, 0.546, 20.784], [2.02, 2.302, 19.872], [9.795, 7.537, 21.778], [7.241, 8.25, 23.59], [5.966, 7.124, 22.638], [0.092, 9.195, 19.337], [9.909, 10.679, 21.524], [1.533, 4.059, 21.526], [2.01, 9.155, 23.479], [6.785, 2.528, 21.283], [4.641, 0.823, 17.285], [0.655, 7.43, 23.239], [1.752, 7.319, 21.54], [4.519, 1.834, 20.09], [6.063, 7.811, 19.441], [4.838, 3.896, 18.725], [1.921, 5.534, 23.548], [3.685, 2.214, 18.363], [1.25, 4.486, 15.198], [10.395, 1.08, 17.748], [8.617, 2.139, 18.021], [5.296, 9.801, 19.158], [8.748, 5.747, 21.78], [7.645, 3.774, 17.575], [1.12, 4.159, 19.477], [7.179, 6.631, 18.135], [1.163, 7.552, 19.541], [3.052, 5.68, 21.84], [0.541, 3.892, 23.22], [2.968, 9.567, 16.035], [8.411, 9.047, 22.185], [9.924, 1.927, 23.507], [3.596, 9.286, 17.954], [10.25, 5.817, 19.743], [7.507, 9.015, 18.392], [7.408, 10.84, 22.183], [0.776, 2.985, 16.362], [9.945, 5.718, 23.56], [2.222, 10.789, 18.347], [5.425, 8.895, 21.402], [7.483, 7.512, 21.079], [2.94, 8.663, 19.922], [3.97, 7.27, 22.9], [4.336, 0.528, 22.087], [10.214, 3.782, 18.012], [9.397, 6.323, 16.784], [8.26, 7.968, 16.785], [9.555, 9.385, 16.453], [1.806, 8.005, 17.68], [0.716, 10.777, 23.113], [9.526, 2.856, 15.465], [9.249, 5.189, 14.639], [6.554, 8.99, 15.875], [2.637, 0.369, 14.13], [0.67, 9.588, 14.511], [8.269, 7.712, 14.539], [3.678, 5.626, 17.313], [9.485, 0.723, 12.8], [9.494, 0.726, 14.923], [7.748, 2.25, 11.436], [1.427, 1.51, 12.677], [10.297, 8.246, 13.01], [9.907, 4.966, 10.21], [2.058, 4.688, 12.617], [4.702, 7.602, 17.984], [5.518, 4.259, 13.996], [2.528, 3.104, 11.274], [0.734, 6.566, 13.92]]}, "notes_on_the_results": {"known_limit": "Where our DFT code holds a lanthanide's 4f shell in the core, it uses pslibrary's PAW files with an added f projector. That projector was set by agreement with VASP, so a repeat in VASP isn't wholly independent. "}, "run_times": ["melt and quench of 2 cells with the learned potential PET-MAD, 64 runs (162 atoms): 2,756 to 5,917 s each on 4 vCPUs (AMD EPYC, Intel Xeon).", "r²SCAN relaxation in our DFT code, 128 runs (162 atoms): 117 to 657 s each on 16 vCPUs (AMD EPYC, Intel Xeon).", "HSE06 single point in our DFT code, 3 runs (162 atoms): 577 to 1,061 s each on 16 vCPUs (AMD EPYC, Intel Xeon)."]}